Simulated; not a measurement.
{"formula": "LaMg4Ni2", "space_group": "P4_2/mnm", "property": "plasma frequency and Fermi velocity", "method": {"name": "r²SCAN", "program": "The DFT code and BoltzTraP2 26.3.1", "known_error": "In our tests on 28 metals, its plasma frequencies missed the measured ones by 13% in the median and were mostly too high, most of all in the magnets Fe and FeSn, at 1.7 and 2.6 times the measured."}, "notes": ["BoltzTraP2 interpolated the bands from 1260 irreducible k-points. The sums over the Fermi surface are at 300 K, without spin–orbit coupling. The plasma frequency is Drude's, unscreened. All electrons are taken to have one mean free path λ, which isn't calculated. Correlations that make electrons heavier are left out."], "structure": {"cell": {"a": 8.773, "c": 3.641}, "sites": [["La", "2a", 0, 0, 0], ["Mg", "8i", 0.1658, 0.6008, 0], ["Ni", "4f", 0.3242, 0.3242, 0]], "relaxed_in": "r²SCAN", "starting_structure": "a calculated one from the Alexandria database"}, "values": {"plasma_frequency_eV": 3.37, "rms_fermi_velocity_1e5_m_per_s": 4.22, "resistivity_times_mean_free_path_1e-16_ohm_m2": 19.4, "lowest_plasma_frequency_eV": 2.99, "highest_plasma_frequency_eV": 4.02, "resistivity_times_mean_free_path_along_best_axis_1e-16_ohm_m2": 14.0, "resistivity_times_mean_free_path_along_worst_axis_1e-16_ohm_m2": 24.0}, "ground_state": {"method": "r²SCAN", "program": "dft", "energy_above_hull_meV_per_atom": 46, "magnetic_order": "none"}, "notes_on_the_results": {"notes": ["The plasma frequency is 2.99 eV in the ab plane and 4.02 along c, with a root mean square of 3.37. On their own k-mesh, these sums have 0.49 states per eV and atom at the Fermi level.", "The resistivity times λ is 24.0 × 10⁻¹⁶ Ω m² in the ab plane and 14.0 along c, with a harmonic mean of 19.4."]}, "run_times": {"this_property": ["r²SCAN single point with band energies, 10 runs (14 atoms, 192 k-points): from 11 s (bands at 40 k-points) to 31 s (bands at 630 k-points) on 16 vCPUs (AMD EPYC), summing to 3.7 min.", "BoltzTraP2, band interpolation and Boltzmann transport, 5 runs (14 atoms, 8 bands): from 3 s (40 irreducible k-points) to 14 s (1,260 irreducible k-points) on 4 vCPUs (AMD EPYC), summing to 29 s.", "Together these used 61 vCPU-minutes."]}}